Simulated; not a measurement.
{"formula": "Na2HgZnBr6", "space_group": "R32", "property": "spin–orbit splittings at the band edges", "method": {"name": "r²SCAN with spin–orbit coupling", "program": "dft", "known_error": "In our tests on 11 semiconductors with no atom heavier than tellurium, r²SCAN's split-off energies were typically 5% under the measured ones (in Carrier and Wei, arXiv:cond-mat/0403409), while its gaps are usually too narrow, and its spin splittings have had only one test against measurement (Sakano et al., arXiv:1205.3005)."}, "notes": ["The bands, and so the gap, were made self-consistent with spin–orbit coupling, with no atom moved.", "Coordinates of k are in the reciprocal axes of the conventional cell.", "The remaining notes are on the crystal's structure and ground state.", "The gap of a halide in r²SCAN+rVV10 is typically 25 to 35% too narrow, by our tests."], "values": {"r²SCAN_gap_without_the_coupling_eV": 2.91, "r²SCAN_gap_with_the_coupling_eV": 2.83, "valence_top_at": "near k = (0, 0, 0.38)", "conduction_bottom_at": "Γ", "valence_spin_splitting_meV": 15, "valence_spin_splitting_coefficient_α_eV_Å": 0.07, "conduction_spin_splitting_meV": 0, "conduction_spin_splitting_coefficient_α_eV_Å": "under 0.05"}, "structure": {"cell": {"a": 7.173, "c": 19.994}, "sites": [["Na", "6c", 0, 0, 0.247], ["Hg", "3a", 0, 0, 0], ["Zn", "3b", 0, 0, 0.5], ["Br", "9d", 0.3561, 0, 0], ["Br", "9e", 0.6743, 0, 0.5]], "relaxed_in": "r²SCAN+rVV10", "starting_structure": "a calculated one from the Alexandria database"}, "ground_state": {"method": "r²SCAN+rVV10", "program": "dft", "energy_above_hull_meV_per_atom": 53, "magnetic_order": "none"}, "notes_on_the_results": {"notes": ["Without the coupling, neither edge is a threefold level that lies clear of the other bands, so no split-off energy is given.", "Spins at the valence edge: the band's two branches lie 15 meV apart. The edge lies 0.118 Å⁻¹ from Γ, where time reversal makes them meet, and 4.0 meV higher than the band there. Near Γ they part by 2αk, with a linear coefficient α of 0.07 eV Å along [0 0 1] and next to nothing across it. The spins keep mostly to one axis, along [0 0 1]. Their component along it makes up 100% of their squared length, with each direction of k weighted by its splitting squared. Rashba's pattern makes up 0% of the spins' squared length, with the same weights.", "Spins at the conduction edge: the band's two branches lie within 1 meV of each other. Near Γ they have no splitting that is linear in k, or one with a coefficient under 0.05 eV Å. The fit gives about 0.008, which is too small to be resolved here."]}, "run_times": {"this_property": ["r²SCAN single point, 2 runs (10 atoms): 10 s (50 k-points) and 18 s (162 k-points) on 4 vCPUs (Intel Xeon).", "r²SCAN single point with band energies, 2 runs (10 atoms, 50 k-points): 14 s (bands at 10 k-points) and 27 s (bands at 33 k-points) on 4 vCPUs (Intel Xeon).", "r²SCAN+SOC single point with band energies (10 atoms, 50 k-points, with a search for the band edges over many further k-points): 33 s on 16 vCPUs (Intel Xeon).", "Together these used 13 vCPU-minutes."]}}